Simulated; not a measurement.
{"formula": "C10H16O", "space_group": "P2_1", "property": "effective masses", "method": {"name": "r²SCAN+rVV10 without spin–orbit coupling or phonons, as the bare bands' conductivity masses, averaged over each edge's carriers at 300 K", "program": "The DFT code and BoltzTraP2 26.3.1"}, "notes": ["A carrier's mass is the harmonic mean over directions.", "The distance to the next band is the least at one k-point, among the states within 0.1 eV of the edge.", "A density-of-states mass gives the effective density of states at 300 K, and can lie under the conductivity mass where a band isn't parabolic.", "Values are capped at 50 mₑ. A heavier mass is only rough, and the interpolation's noise can make it far too light.", "Coordinates of k are in the reciprocal axes of the conventional cell.", "The remaining notes are on the crystal's structure and ground state.", "In a crystal of molecules, the gap in r²SCAN+rVV10 was typically 35 to 45% narrower than by G₀W₀ in our tests."], "structure": {"cell": {"a": 5.905, "b": 10.03, "c": 6.99, "beta": 91.87}, "sites": [["C", "2a", 0.0085, 0, 0.1378], ["C", "2a", 0.034, 0.1191, 0.276], ["C", "2a", 0.091, 0.0486, 0.469], ["C", "2a", 0.1229, 0.4946, 0.4391], ["C", "2a", 0.2236, 0.1308, 0.6182], ["C", "2a", 0.2337, 0.9306, 0.4019], ["C", "2a", 0.2436, 0.9395, 0.1858], ["C", "2a", 0.2474, 0.1845, 0.1977], ["C", "2a", 0.3171, 0.8148, 0.0853], ["C", "2a", 0.4003, 0.0633, 0.1574], ["H", "2a", 0.0088, 0.5307, 1.0119], ["H", "2a", 0.0754, 0.4346, 0.3138], ["H", "2a", 0.111, 0.6859, 0.7158], ["H", "2a", 0.1303, 0.4321, 0.8312], ["H", "2a", 0.1182, 0.2127, 0.6681], ["H", "2a", 0.2259, 0.4318, 0.5352], ["H", "2a", 0.2276, 0.5781, 0.3941], ["H", "2a", 0.1989, 0.7328, 0.107], ["H", "2a", 0.2022, 0.2375, 0.0652], ["H", "2a", 0.2685, 0.0674, 0.7407], ["H", "2a", 0.3286, 0.8318, 0.9314], ["H", "2a", 0.329, 0.256, 0.2946], ["H", "2a", 0.3794, 0.173, 0.5645], ["H", "2a", 0.4606, 0.0621, 0.0113], ["H", "2a", 0.4834, 0.7826, 0.1409], ["H", "2a", 0.4501, 0.5601, 0.7468], ["O", "2a", 0.3239, 0.8474, 0.505]], "relaxed_in": "r²SCAN+rVV10", "starting_structure": "a measured one from the Crystallography Open Database"}, "values": {"electron_mass_mₑ": 14, "electron_masses_by_direction_mₑ": {"along b": 7.7, "at 8° from [10−1]": 16, "along [101]": "over 50"}, "electron_density_of_states_mass_mₑ": 12, "effective_density_of_conduction_states_at_300_K_per_cm3": 9.9e+20, "conduction_bottom_at": "zone-boundary point k = (0.5, 0, 0)", "distance_to_the_next_conduction_band_eV": 0.0, "hole_mass_mₑ": 16, "hole_masses_by_direction_mₑ": {"normal to the ab plane": 7.1, "along b": 30, "along a": "over 50"}, "hole_density_of_states_mass_mₑ": 13, "effective_density_of_valence_states_at_300_K_per_cm3": 1.2e+21, "valence_top_at": "zone-boundary point k = (0.5, 0, −0.5)", "distance_to_the_next_valence_band_eV": 0.0}, "ground_state": {"method": "r²SCAN+rVV10", "program": "dft", "energy_above_hull_meV_per_atom": 94, "magnetic_order": "none"}, "notes_on_the_results": {"notes": ["Electrons, whose edge lies at the zone-boundary point k = (0.5, 0, 0): 7.67 mₑ along b, 16.2 at 8° from [10−1] and 63 along [101], with a harmonic mean of 14.4. Their density-of-states mass, with all bands and valleys, is 11.6 mₑ. At the edge's own wavevector, the next band lies 0.10 eV higher. Among the states within 0.1 eV of the edge, that vertical distance falls to zero.", "Holes, whose edge lies at the zone-boundary point k = (0.5, 0, −0.5): 7.11 mₑ normal to the ab plane, 29.7 along b and 110 along a, with a harmonic mean of 16.4. Their density-of-states mass, with all bands and valleys, is 13.0 mₑ. At the edge's own wavevector, the next band lies 0.07 eV lower. Among the states within 0.1 eV of the edge, that vertical distance falls to zero.", "The remaining notes are on the crystal's structure and ground state.", "Its volume ends 7% smaller than in the measured structure from which it began. The calculation leaves out thermal and zero-point expansion."], "on_the_method": {"known_error": "We have no test on crystals of molecules or on bands as narrow as its electrons' and holes', whose masses depend strongly on the functional, and whose real carriers often hop as small polarons."}}, "run_times": {"this_property": ["r²SCAN+rVV10 single point with band energies, 6 runs (54 atoms, 24 k-points): from 7 s (bands at 1 k-point) to 56 s (bands at 320 k-points) on 16 vCPUs (AMD EPYC), summing to 3.4 min.", "BoltzTraP2, band interpolation and Boltzmann transport (54 atoms, 4 bands, 365 irreducible k-points): 3 s on 4 vCPUs (Intel Xeon).", "Together these used 54 vCPU-minutes."]}}